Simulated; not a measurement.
{"formula": "LiSr3NbO6", "space_group": "R-3c", "property": "refractive index and optical absorption", "method": {"name": "r²SCAN by independent particles, moved to HSE06's gap, without excitons, local fields, phonons or spin–orbit coupling", "program": "dft", "known_error": "In our tests on 54 crystals with direct gaps over 1.2 eV, it missed the refractive index measured below the gap by 3% on average, while Abbe numbers were about a quarter too high, and absorption near the edge was often only half the measured."}, "notes": ["The onsets share the error of HSE06's gap. In our tests on 35 oxides of early transition metals to which it gave over 4 eV, HSE06's gap was always wider than the measured one, mostly an edge of absorption, by 1.0 eV on average.", "Coordinates of k are in the reciprocal axes of the conventional cell.", "The remaining notes are on the crystal's structure and ground state.", "In a wide-gap oxide of Ti, V, Nb, Ta, Mo or W, the gap in r²SCAN is typically 0 to 15% below the measured edge of absorption, by our tests."], "structure": {"cell": {"a": 9.802, "c": 11.17}, "sites": [["Li", "6a", 0, 0, 0.25], ["Sr", "18e", 0.3534, 0, 0.25], ["Nb", "6b", 0, 0, 0], ["O", "36f", 0.0243, 0.1763, 0.3955]], "relaxed_in": "r²SCAN", "starting_structure": "a calculated one from the Materials Project"}, "values": {"refractive_index_at_long_wavelengths": 1.94, "electronic_permittivity": 3.76, "refractive_index_at_589_nm": 1.98, "refractive_index_at_589_nm_by_polarisation": {"across c": 1.98, "along c": 1.99}, "birefringence_at_long_wavelengths": 0.004, "birefringence_at_589_nm": 0.006, "abbe_number": 32, "onset_of_direct_absorption_at_1_per_μm_eV": 5.08, "onset_above_band_gap_eV": 0.19, "onset_of_direct_absorption_at_10_per_μm_eV": 5.3, "direct_absorption_at_589_nm_per_μm": 0, "efficiency_of_an_ideal_solar_cell_0.5_μm_thick_by_direct_absorption_percent": 0.0}, "ground_state": {"method": "r²SCAN", "program": "dft", "energy_above_hull_meV_per_atom": 0, "magnetic_order": "none"}, "notes_on_the_results": {"notes": ["Every transition is moved up by 1.04 eV, which makes the least direct gap 4.89 eV, as in HSE06. That is also its band gap.", "The transition across r²SCAN's least direct gap, at the zone-boundary point k = (0.5, 0.5, 0), is forbidden or nearly so: its Kane energy 2|p|²/m is under 0.01 eV. The first transition at that point whose mean Kane energy is 1 eV or more lies 1.37 eV higher.", "Up to 12 eV, the mean ε₂, smoothed, has peaks of 4.9 at 5.9 eV, 4.9 at 6.9 eV and 5.3 at 10.9 eV."]}, "run_times": {"this_property": ["HSE06 single point with band energies (22 atoms, 3×3×3 k-mesh, bands at 3 k-points): 23 s on 16 vCPUs (AMD EPYC).", "r²SCAN single point with independent-particle optics, 2 runs (22 atoms, 54 k-points): 21 s (1 k-point for the optics, 79 empty bands) and 12 min (107 empty bands) on 4 vCPUs (AMD EPYC).", "Together these used 55 vCPU-minutes."]}}